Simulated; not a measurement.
{"material": "Hf₂Si on 4H-SiC(000-1)", "family": "contacts to silicon carbide", "design": {"semiconductor": "4H-SiC", "face": "(000-1)", "contact": "Hf2Si"}, "name": "Hf₂Si on 4H-SiC(000-1)", "semiconductor": "4H-SiC", "semiconductor_face": "(000-1)", "contact": "Hf2Si", "contact_structure": "CuAl₂ type", "contact_space_group": "I4/mcm", "spin": "none, so any magnetic order is left out", "terminating_element": null, "segregated_element": null, "method": "Periodic cells of alternating semiconductor and contact, each with two interfaces and its own orientation of the contact, which takes the strain. The learned potential PET-MAD chose each cell's endings and arrangement. Our DFT code then relaxed all but the semiconductor's middle in r²SCAN (PAW, 480 eV). A barrier joins r²SCAN's Fermi level to the bulk's HSE06 band edges through the electrostatic potential in that middle, with spin–orbit coupling in the valence edge. It is the named face's, and the interface energy is the mean of that face's and the opposite one's. The interface energy is against the bulk semiconductor and the strained contact, whose strain energy is the learned potential's, at the chemical potentials given, which are in the middle of any range that is left free, and against the pure element for any added atoms. That with no reservoir has each cell at the potentials that favour it least, of those that the two crystals allow. A relaxation has settled once its forces are under 0.12 eV/Å and the next step promises under 0.03 eV, or once they are under 0.35 eV/Å and two steps have gained under 0.03 eV.", "check_against_measurements": {"summary": "This method failed its comparison with measurements on such contacts. Against 8 published barriers of cleanly laid or reacted contacts on bare 6H-SiC, it was 0.39 eV off (root mean square), and 0.18 eV too high on average. Seven more, on oxygen-covered 3C-SiC, were 0.71 eV too low. Over all 15, the difference between two contacts was 0.51 eV off, which is worse than the 0.41 eV of predicting none, and had the right sign in only 12 of 23 pairs that differ by 0.2 eV or more. Most compounds, and interface energies, are unchecked. The calculated gaps are 0.11 to 0.14 eV under the measured ones in Hara's thesis (Kyoto University). So these values are this method's, and aren't known to be a real contact's.", "properties": {}}, "notes": ["on this polar face the barrier is rough, as the potential's slope in the semiconductor's middle is followed in a straight line to the face", "every interface is clean and at 0 K; the search lets the outer 3 to 4 Å of each crystal mix, which for a reactive metal can take up most or all of the contact, as that may be only 11 Å thick", "the search is short and can miss the lowest arrangement, and the barriers have no image lowering or band bending", "the k-mesh is shifted to leave out the zone's centre, so states at a band's very edge aren't sampled; a negative barrier means that the Fermi level lies in the band, and its size is rough", "VASP supplied the band edges' small steps from the k-mesh to the true extrema, and the spin–orbit shift", "the search could add or remove outer atoms, so the element that meets the contact needn't be the one that usually ends this face"], "electron_barrier_eV": 1.05, "hole_barrier_eV": 2.09, "hse06_band_gap_eV": 3.14, "interface_energy_J_per_m2": 1.76, "interface_energy_with_no_reservoir_J_per_m2": 1.86, "values_are": "means over the cells", "cells_without_a_result": 0, "barrier_standard_error_eV": 0.19, "barrier_standard_error_is": "from the 0.27 eV by which such a contact's cells usually scatter", "chemical_potentials_against_the_elements_eV": {"Si": -0.36, "C": -0.36, "Hf": -1.01}, "cells": [{"contact_face": "(110)", "contact_strains_percent": [3.0, -0.5], "area_angstrom2": 24.6, "formula": "C27Hf14Si33", "electron_barrier_eV": 1.0, "hole_barrier_eV": 2.14, "interface_energy_J_per_m2": 1.56, "rough_electron_barrier_at_the_opposite_face_eV": 1.38, "k_mesh": [6, 6, 1], "largest_force_eV_per_angstrom": 0.091, "relaxation_settled": true, "thickest_mixed_layer_angstrom": 0.0, "contact_atoms": 20, "contact_atoms_over_3.6_angstrom_from_the_semiconductors": 14, "structure_from_the_learned_potential": {"lattice_angstrom": [[4.614, 2.664, 0.0], [-4.614, 2.664, 0.0], [0.769, -0.453, 37.982]], "species": ["Hf", "Si", "Si", "Hf", "Hf", "Hf", "Si", "Si", "Si", "C", "C", "C", "Si", "Si", "Si", "C", "C", "C", "Si", "Si", "Si", "C", "C", "C", "Si", "Si", "Si", "C", "C", "C", "Si", "Si", "Si", "C", "C", "C", "Si", "Si", "Si", "C", "C", "C", "Si", "Si", "Si", "C", "C", "C", "Si", "Si", "Si", "C", "C", "C", "Si", "Si", "Si", "C", "C", "C", "Hf", "Hf", "Hf", "Si", "Si", "Hf", "Hf", "Hf", "Hf", "Si", "Si", "Hf", "Hf", "Hf"], "cartesian_positions_angstrom": [[-0.765, 2.23, -15.369], [-0.768, 4.894, -14.599], [1.538, 3.568, -14.6], [1.54, 0.901, -13.402], [-0.024, 3.526, -12.384], [-1.52, 0.938, -12.386], [-4.559, 2.693, -10.38], [1.543, 2.605, -10.38], [-1.59, 2.698, -10.357], [3.076, 3.552, -9.804], [0.004, 3.554, -9.804], [-3.079, 3.556, -9.682], [0.002, 3.555, -7.89], [3.077, 3.553, -7.89], [-3.076, 3.555, -7.825], [-1.528, 4.447, -7.258], [1.539, 4.432, -7.258], [-0.009, 1.784, -7.258], [-0.006, 1.781, -5.352], [1.538, 4.436, -5.352], [-1.533, 4.445, -5.352], [1.538, 0.89, -4.732], [-1.538, 0.89, -4.723], [-0.0, 3.554, -4.723], [1.538, 0.888, -2.832], [-1.538, 0.888, -2.832], [0.0, 3.552, -2.832], [-1.538, 2.664, -2.209], [0.0, 0.0, -2.209], [1.538, 2.664, -2.209], [-1.538, 2.664, -0.315], [0.0, 0.0, -0.315], [1.538, 2.664, -0.315], [1.538, 0.888, 0.315], [-1.538, 0.888, 0.315], [0.0, 3.552, 0.315], [1.538, 0.888, 2.203], [-1.538, 0.888, 2.203], [0.0, 3.552, 2.203], [0.0, 1.776, 2.826], [1.538, 4.44, 2.826], [-1.538, 4.44, 2.826], [0.0, 1.775, 4.719], [1.538, 4.439, 4.717], [-1.538, 4.439, 4.717], [1.538, 0.887, 5.355], [-1.539, 0.887, 5.355], [-0.0, 3.551, 5.354], [-0.0, 3.552, 7.232], [-1.541, 0.883, 7.233], [-3.075, 3.548, 7.234], [-1.533, 2.657, 7.861], [-0.001, 0.001, 7.862], [1.533, 2.66, 7.861], [-1.493, 2.637, 9.748], [1.492, 2.64, 9.749], [-0.005, 0.048, 9.75], [-3.054, 3.537, 10.395], [0.001, 3.583, 10.411], [3.047, 3.532, 10.411], [-3.065, 1.804, 12.011], [-1.557, 4.416, 12.014], [0.006, 1.776, 13.242], [0.004, 4.44, 14.212], [2.31, 3.11, 14.213], [-2.301, 3.109, 14.996], [-0.724, 0.519, 16.499], [0.728, 3.033, 16.499], [-2.306, 3.11, 17.953], [2.309, 3.111, 18.802], [0.001, 4.442, 18.802], [0.002, 1.777, 19.671], [-3.034, 1.85, 21.107], [-1.578, 4.368, 21.108]]}, "structure_relaxed_in_r2scan": {"lattice_angstrom": [[4.614, 2.664, 0.0], [-4.614, 2.664, 0.0], [0.8, -0.47, 37.946]], "species": ["Hf", "Si", "Si", "Hf", "Hf", "Hf", "Si", "Si", "Si", "C", "C", "C", "Si", "Si", "Si", "C", "C", "C", "Si", "Si", "Si", "C", "C", "C", "Si", "Si", "Si", "C", "C", "C", "Si", "Si", "Si", "C", "C", "C", "Si", "Si", "Si", "C", "C", "C", "Si", "Si", "Si", "C", "C", "C", "Si", "Si", "Si", "C", "C", "C", "Si", "Si", "Si", "C", "C", "C", "Hf", "Hf", "Hf", "Si", "Si", "Hf", "Hf", "Hf", "Hf", "Si", "Si", "Hf", "Hf", "Hf"], "cartesian_positions_angstrom": [[-0.777, 2.231, -15.371], [-0.774, 4.891, -14.58], [1.532, 3.566, -14.575], [1.527, 0.904, -13.421], [-0.035, 3.516, -12.363], [-1.504, 0.93, -12.364], [-4.546, 2.699, -10.394], [1.542, 2.589, -10.403], [-1.6, 2.7, -10.364], [3.078, 3.55, -9.799], [0.004, 3.552, -9.799], [-3.076, 3.554, -9.667], [0.003, 3.551, -7.892], [3.078, 3.55, -7.892], [-3.075, 3.553, -7.824], [-1.527, 4.444, -7.248], [1.54, 4.429, -7.248], [-0.008, 1.781, -7.247], [-0.006, 1.78, -5.352], [1.538, 4.433, -5.352], [-1.532, 4.443, -5.352], [1.538, 0.888, -4.726], [-1.538, 0.888, -4.717], [0.0, 3.552, -4.717], [1.538, 0.888, -2.832], [-1.538, 0.888, -2.832], [0.0, 3.552, -2.832], [-1.538, 2.664, -2.209], [0.0, 0.0, -2.209], [1.538, 2.664, -2.209], [-1.538, 2.664, -0.315], [0.0, 0.0, -0.315], [1.538, 2.664, -0.315], [1.538, 0.888, 0.315], [-1.538, 0.888, 0.315], [0.0, 3.552, 0.315], [1.538, 0.888, 2.203], [-1.538, 0.888, 2.203], [0.0, 3.552, 2.203], [0.0, 1.776, 2.826], [1.538, 4.44, 2.826], [-1.538, 4.44, 2.826], [-0.004, 1.779, 4.72], [1.534, 4.442, 4.718], [-1.542, 4.442, 4.718], [1.535, 0.89, 5.353], [-1.544, 0.89, 5.355], [-0.005, 3.556, 5.355], [-0.008, 3.56, 7.241], [-1.548, 0.891, 7.241], [-3.083, 3.556, 7.238], [-1.544, 2.668, 7.867], [-0.007, 0.014, 7.862], [1.523, 2.664, 7.862], [-1.495, 2.639, 9.76], [1.491, 2.646, 9.755], [-0.007, 0.047, 9.755], [-3.065, 3.544, 10.417], [-0.001, 3.595, 10.388], [3.04, 3.53, 10.389], [-3.028, 1.782, 12.019], [-1.531, 4.398, 12.017], [0.037, 1.756, 13.345], [0.024, 4.429, 14.213], [2.333, 3.091, 14.217], [-2.285, 3.095, 14.982], [-0.687, 0.509, 16.488], [0.75, 3.01, 16.488], [-2.282, 3.096, 17.939], [2.334, 3.096, 18.786], [0.025, 4.427, 18.784], [0.025, 1.764, 19.659], [-3.008, 1.837, 21.081], [-1.552, 4.348, 21.082]]}}, {"contact_face": "(112)", "contact_strains_percent": [0.3, -0.5], "area_angstrom2": 49.2, "formula": "C54Hf23Si67", "electron_barrier_eV": 1.1, "hole_barrier_eV": 2.04, "interface_energy_J_per_m2": 1.96, "rough_electron_barrier_at_the_opposite_face_eV": 1.1, "k_mesh": [6, 4, 1], "largest_force_eV_per_angstrom": 0.065, "relaxation_settled": true, "thickest_mixed_layer_angstrom": 0.0, "contact_atoms": 35, "contact_atoms_over_3.6_angstrom_from_the_semiconductors": 22, "structure_from_the_learned_potential": {"lattice_angstrom": [[4.614, 2.664, 0.0], [-4.614, 7.991, 0.0], [3.1, -3.544, 36.16]], "species": ["Hf", "Hf", "Si", "Si", "Hf", "Hf", "Si", "Si", "Hf", "Hf", "Hf", "Si", "Si", "Si", "Si", "Si", "Si", "C", "C", "C", "C", "C", "C", "Si", "Si", "Si", "Si", "Si", "Si", "C", "C", "C", "C", "C", "C", "Si", "Si", "Si", "Si", "Si", "Si", "C", "C", "C", "C", "C", "C", "Si", "Si", "Si", "Si", "Si", "Si", "C", "C", "C", "C", "C", "C", "Si", "Si", "Si", "Si", "Si", "Si", "C", "C", "C", "C", "C", "C", "Si", "Si", "Si", "Si", "Si", "Si", "C", "C", "C", "C", "C", "C", "Si", "Si", "Si", "Si", "Si", "Si", "C", "C", "C", "C", "C", "C", "Si", "Si", "Si", "Si", "Si", "Si", "C", "C", "C", "C", "C", "C", "Si", "Si", "Si", "Si", "Si", "Si", "C", "C", "C", "C", "C", "C", "Hf", "Hf", "Si", "Si", "Si", "Hf", "Hf", "Si", "Si", "Hf", "Hf", "Hf", "Hf", "Si", "Si", "Hf", "Hf", "Hf", "Hf", "Si", "Si", "Hf", "Hf", "Hf", "Hf"], "cartesian_positions_angstrom": [[-2.829, 5.543, -14.979], [-4.307, 8.103, -14.983], [-0.096, 6.138, -14.928], [2.189, 2.182, -14.928], [-0.171, 3.458, -14.158], [-1.243, 8.168, -13.458], [-1.183, 5.517, -12.676], [1.104, 1.549, -12.679], [3.035, 3.503, -12.585], [1.476, 6.209, -12.584], [-3.621, 6.795, -12.33], [-1.541, 2.664, -10.472], [-1.544, 7.991, -10.489], [1.494, 2.624, -10.383], [-0.059, 5.315, -10.383], [-3.014, 5.304, -10.293], [0.008, 0.067, -10.291], [1.522, 6.182, -9.815], [3.037, 3.558, -9.816], [0.015, 8.889, -9.796], [-0.026, 3.54, -9.789], [-1.518, 6.241, -9.696], [-3.046, 8.888, -9.696], [-0.012, 3.548, -7.885], [3.065, 3.556, -7.888], [1.532, 6.21, -7.888], [0.012, 8.889, -7.878], [-3.061, 8.882, -7.838], [-1.531, 6.232, -7.838], [1.529, 4.438, -7.271], [-1.545, 4.437, -7.265], [-0.008, 1.777, -7.265], [0.013, 7.114, -7.253], [-1.525, 9.779, -7.253], [-3.074, 7.107, -7.233], [-1.532, 9.772, -5.351], [-0.005, 1.778, -5.357], [0.006, 7.108, -5.351], [-3.076, 7.104, -5.343], [1.536, 4.44, -5.358], [-1.54, 4.436, -5.357], [0.001, 8.88, -4.719], [1.538, 0.893, -4.727], [1.538, 6.214, -4.726], [-1.535, 6.214, -4.727], [3.074, 3.554, -4.726], [-0.001, 3.552, -4.729], [0.0, 8.879, -2.832], [1.538, 0.888, -2.832], [1.538, 6.215, -2.832], [-1.538, 6.215, -2.832], [3.076, 3.552, -2.832], [0.0, 3.552, -2.832], [-3.076, 5.327, -2.209], [-1.538, 7.991, -2.209], [-1.538, 2.664, -2.209], [0.0, 5.327, -2.209], [0.0, 0.0, -2.209], [1.538, 2.664, -2.209], [-3.076, 5.327, -0.315], [-1.538, 7.991, -0.315], [-1.538, 2.664, -0.315], [0.0, 5.327, -0.315], [0.0, 0.0, -0.315], [1.538, 2.664, -0.315], [0.0, 8.879, 0.315], [1.538, 0.888, 0.315], [1.538, 6.215, 0.315], [-1.538, 6.215, 0.315], [3.076, 3.552, 0.315], [0.0, 3.552, 0.315], [0.0, 8.879, 2.203], [1.538, 0.888, 2.203], [1.538, 6.215, 2.203], [-1.538, 6.215, 2.203], [3.076, 3.552, 2.203], [0.0, 3.552, 2.203], [-1.538, 9.767, 2.826], [0.0, 1.776, 2.826], [0.0, 7.103, 2.826], [-3.076, 7.103, 2.826], [1.538, 4.44, 2.826], [-1.538, 4.44, 2.826], [-1.537, 9.769, 4.716], [-0.002, 1.776, 4.723], [0.002, 7.102, 4.716], [-3.073, 7.104, 4.718], [1.533, 4.436, 4.722], [-1.537, 4.436, 4.723], [0.0, 8.878, 5.343], [1.541, 0.892, 5.35], [1.537, 6.209, 5.355], [-1.533, 6.215, 5.351], [3.07, 3.553, 5.355], [-0.004, 3.548, 5.373], [-0.002, 8.876, 7.222], [1.534, 6.207, 7.238], [3.069, 3.55, 7.237], [-1.533, 6.216, 7.233], [1.543, 0.889, 7.233], [-0.007, 3.545, 7.266], [0.002, 0.004, 7.827], [-3.07, 5.324, 7.828], [-1.539, 7.988, 7.868], [-0.0, 5.323, 7.885], [1.536, 2.662, 7.885], [3.06, 5.316, 7.9], [-4.566, 7.984, 9.697], [-3.056, 5.369, 9.699], [-1.534, 7.99, 9.77], [0.025, 5.348, 9.783], [1.57, 2.669, 9.784], [3.054, 5.312, 9.808], [0.036, 8.898, 10.3], [-3.07, 8.864, 10.42], [-1.545, 6.223, 10.422], [3.15, 3.508, 10.426], [1.539, 6.298, 10.427], [-0.017, 3.538, 10.434], [-1.355, 4.547, 12.14], [0.189, 1.874, 12.143], [0.288, 9.056, 12.176], [2.819, 2.688, 12.259], [0.664, 6.424, 12.259], [-1.979, 7.733, 12.698], [1.694, 4.53, 13.835], [1.68, 1.797, 14.435], [-0.68, 5.881, 14.434], [1.256, 7.9, 14.458], [-0.22, 10.456, 14.461], [-0.669, 3.164, 15.107], [-1.703, 7.896, 15.972], [0.57, 1.215, 16.69], [-1.736, 5.211, 16.688], [0.992, 5.797, 16.69], [2.442, 3.285, 16.695], [0.508, 9.172, 17.395], [-0.483, 3.272, 18.255], [1.765, 7.249, 18.949], [4.089, 3.23, 18.951], [-2.401, 9.145, 18.969], [-0.969, 6.662, 18.97], [1.729, 4.549, 19.634], [-3.878, 6.639, 20.544]]}, "structure_relaxed_in_r2scan": {"lattice_angstrom": [[4.614, 2.664, 0.0], [-4.614, 7.991, 0.0], [3.127, -3.525, 36.156]], "species": ["Hf", "Hf", "Si", "Si", "Hf", "Hf", "Si", "Si", "Hf", "Hf", "Hf", "Si", "Si", "Si", "Si", "Si", "Si", "C", "C", "C", "C", "C", "C", "Si", "Si", "Si", "Si", "Si", "Si", "C", "C", "C", "C", "C", "C", "Si", "Si", "Si", "Si", "Si", "Si", "C", "C", "C", "C", "C", "C", "Si", "Si", "Si", "Si", "Si", "Si", "C", "C", "C", "C", "C", "C", "Si", "Si", "Si", "Si", "Si", "Si", "C", "C", "C", "C", "C", "C", "Si", "Si", "Si", "Si", "Si", "Si", "C", "C", "C", "C", "C", "C", "Si", "Si", "Si", "Si", "Si", "Si", "C", "C", "C", "C", "C", "C", "Si", "Si", "Si", "Si", "Si", "Si", "C", "C", "C", "C", "C", "C", "Si", "Si", "Si", "Si", "Si", "Si", "C", "C", "C", "C", "C", "C", "Hf", "Hf", "Si", "Si", "Si", "Hf", "Hf", "Si", "Si", "Hf", "Hf", "Hf", "Hf", "Si", "Si", "Hf", "Hf", "Hf", "Hf", "Si", "Si", "Hf", "Hf", "Hf", "Hf"], "cartesian_positions_angstrom": [[-2.892, 5.508, -14.984], [-4.367, 8.063, -14.985], [-0.135, 6.114, -14.897], [2.15, 2.156, -14.897], [-0.22, 3.426, -14.204], [-1.303, 8.128, -13.437], [-1.233, 5.497, -12.717], [1.067, 1.514, -12.717], [2.991, 3.506, -12.596], [1.455, 6.166, -12.596], [-3.71, 6.739, -12.318], [-1.548, 2.659, -10.478], [-1.508, 8.009, -10.535], [1.485, 2.632, -10.404], [-0.054, 5.299, -10.404], [-3.011, 5.297, -10.292], [0.006, 0.073, -10.292], [1.521, 6.181, -9.796], [3.037, 3.556, -9.795], [0.029, 8.897, -9.775], [-0.031, 3.535, -9.783], [-1.506, 6.243, -9.712], [-3.036, 8.894, -9.712], [-0.012, 3.545, -7.888], [3.068, 3.554, -7.876], [1.535, 6.209, -7.876], [0.022, 8.892, -7.874], [-3.052, 8.884, -7.852], [-1.522, 6.235, -7.852], [1.53, 4.436, -7.26], [-1.54, 4.44, -7.258], [-0.002, 1.775, -7.258], [0.017, 7.115, -7.244], [-1.52, 9.777, -7.244], [-3.064, 7.111, -7.231], [-1.53, 9.772, -5.35], [-0.001, 1.776, -5.357], [0.008, 7.108, -5.349], [-3.071, 7.106, -5.346], [1.537, 4.439, -5.356], [-1.538, 4.439, -5.356], [0.004, 8.882, -4.717], [1.541, 0.893, -4.723], [1.54, 6.214, -4.723], [-1.532, 6.216, -4.723], [3.076, 3.555, -4.722], [0.0, 3.552, -4.726], [0.0, 8.879, -2.832], [1.538, 0.888, -2.832], [1.538, 6.215, -2.832], [-1.538, 6.215, -2.832], [3.076, 3.552, -2.832], [0.0, 3.552, -2.832], [-3.076, 5.327, -2.209], [-1.538, 7.991, -2.209], [-1.538, 2.664, -2.209], [0.0, 5.327, -2.209], [0.0, 0.0, -2.209], [1.538, 2.664, -2.209], [-3.076, 5.327, -0.315], [-1.538, 7.991, -0.315], [-1.538, 2.664, -0.315], [0.0, 5.327, -0.315], [0.0, 0.0, -0.315], [1.538, 2.664, -0.315], [0.0, 8.879, 0.315], [1.538, 0.888, 0.315], [1.538, 6.215, 0.315], [-1.538, 6.215, 0.315], [3.076, 3.552, 0.315], [0.0, 3.552, 0.315], [0.0, 8.879, 2.203], [1.538, 0.888, 2.203], [1.538, 6.215, 2.203], [-1.538, 6.215, 2.203], [3.076, 3.552, 2.203], [0.0, 3.552, 2.203], [-1.538, 9.767, 2.826], [0.0, 1.776, 2.826], [0.0, 7.103, 2.826], [-3.076, 7.103, 2.826], [1.538, 4.44, 2.826], [-1.538, 4.44, 2.826], [-1.537, 9.769, 4.716], [-0.0, 1.777, 4.722], [0.003, 7.103, 4.716], [-3.073, 7.104, 4.719], [1.535, 4.437, 4.722], [-1.537, 4.438, 4.722], [-0.0, 8.879, 5.34], [1.542, 0.892, 5.349], [1.538, 6.211, 5.352], [-1.532, 6.216, 5.349], [3.073, 3.554, 5.352], [-0.003, 3.549, 5.367], [0.001, 8.879, 7.221], [1.538, 6.212, 7.239], [3.073, 3.552, 7.238], [-1.53, 6.22, 7.236], [1.546, 0.891, 7.236], [-0.004, 3.549, 7.264], [0.005, 0.003, 7.828], [-3.07, 5.33, 7.828], [-1.533, 7.993, 7.864], [0.004, 5.327, 7.88], [1.54, 2.667, 7.88], [3.061, 5.318, 7.893], [-4.561, 7.985, 9.706], [-3.055, 5.375, 9.706], [-1.53, 7.995, 9.77], [0.024, 5.344, 9.782], [1.565, 2.675, 9.782], [3.06, 5.317, 9.805], [0.038, 8.9, 10.32], [-3.064, 8.874, 10.409], [-1.536, 6.226, 10.409], [3.149, 3.51, 10.429], [1.539, 6.298, 10.429], [-0.019, 3.54, 10.425], [-1.353, 4.552, 12.166], [0.191, 1.878, 12.166], [0.289, 9.046, 12.202], [2.8, 2.709, 12.264], [0.672, 6.395, 12.264], [-1.997, 7.724, 12.729], [1.707, 4.536, 13.87], [1.679, 1.793, 14.459], [-0.682, 5.883, 14.459], [1.262, 7.893, 14.459], [-0.222, 10.464, 14.46], [-0.652, 3.174, 15.096], [-1.724, 7.883, 15.97], [0.565, 1.208, 16.712], [-1.747, 5.211, 16.712], [0.979, 5.796, 16.707], [2.434, 3.275, 16.708], [0.488, 9.159, 17.411], [-0.493, 3.266, 18.264], [1.751, 7.243, 18.947], [4.074, 3.22, 18.947], [-2.416, 9.144, 18.982], [-0.977, 6.652, 18.982], [1.724, 4.546, 19.64], [-3.907, 6.622, 20.565]]}}], "notes_on_the_results": {"notes": ["the search could add or remove atoms at the chemical potentials given, as if from a reservoir, and the interface energy includes what that gained; had the two crystals been their only source, with pure elements left over, the same cells would give 1.86 J/m², or less if those elements reacted in turn"]}, "run_times": ["structure search with the learned potential PET-MAD, 4 runs (74 to 163 atoms): 497 to 842 s each on 16 vCPUs (AMD EPYC).", "r²SCAN relaxation in our DFT code, 2 runs (74 to 144 atoms): 103 to 159 s each on 16 vCPUs (AMD EPYC).", "r²SCAN single point in our DFT code (74 atoms): 156 s on 16 vCPUs (AMD EPYC).", "r²SCAN single point in our DFT code (144 atoms): 132 s on 16 vCPUs (AMD EPYC)."]}